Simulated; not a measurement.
{"formula": "Co4Ni4Ir", "space_group": "I4/mmm", "property": "relaxed structure and formation energy", "method": {"name": "r²SCAN", "program": "dft", "known_error": "On magnetic metals in our tests, it missed measured formation enthalpies by 0.08 eV per atom and volumes by 2% on average. Its competing phases and elements may have used any of our builds. Put on one zero, their energies agreed within 0.13 meV per atom in nine of ten, but about one magnetic run in fifty ended in another state."}, "notes": ["A learned potential took the relaxation's first steps, and DFT finished it. No distortion of lower symmetry was looked for, except any that an order of spins or orbitals brings, so the crystal may be unstable against one.", "The values with spin–orbit coupling rest on a further run, with no atom moved and the spins started along c. All the others leave it out.", "The hull is built from a list of measured and predicted phases of these elements, in the same method. Most of those were relaxed by a learned potential and then loosely by DFT, which in a few left the potential's cell as it was.", "In our tests the cohesive energies of 22 transition metals missed by 0.4 eV per atom on average, and a compound carries its elements' errors in proportion.", "The states at the Fermi level are averaged over about 0.1 eV.", "The formation energy is relative to ferromagnetic fcc Co (lower in r²SCAN than its usual form), ferromagnetic fcc Ni and fcc Ir.", "Our list of phases has no other structure of this formula, so none was compared.", "r²SCAN puts the magnetic metals Cr, Fe and Co too low in energy beside many of their compounds, so one that has been made can seem unstable, most of all where that element is among its competing phases. In our tests, the formation energies of CoSb, Co₂P, Zr₂Co, HfCo₂, FeGe, FeSi and Cr₃Si lay about 0.1 to 0.2 eV per atom above measured ones, but those of Pt's alloys with Cr or Fe (CrPt₃, FePt, FePt₃ and Fe₃Pt) lay about as far below.", "The magnetic orders were compared without spin–orbit coupling, which is strong on Ir, and can change which is lowest.", "r²SCAN can give a metal moments that are too large, or that the real one lacks, and can choose the wrong order."], "structure": {"cell": {"a": 7.461, "c": 3.59}, "sites": [["Co", "8i", 0.3397, 0, 0], ["Ni", "8h", 0.3298, 0.3298, 0], ["Ir", "2a", 0, 0, 0]], "relaxed_in": "r²SCAN", "before_relaxation": {"source": "a calculated one from the Alexandria database", "space_group": "I4/mmm", "cell": {"a": 7.552, "c": 3.587}, "sites": [["Co", "8i", 0.3393, 0, 0], ["Ni", "8h", 0.3302, 0.3302, 0], ["Ir", "2a", 0, 0, 0]]}}, "values": {"formation_energy_eV_per_atom": 0.003, "energy_above_hull_meV_per_atom": 26, "cohesive_energy_eV_per_atom": 4.96, "band_gap_eV": 0.0, "states_at_fermi_level_per_eV_per_atom": 1.01, "unenhanced_sommerfeld_coefficient_mJ_per_K2_per_mol_of_atoms": 2.38, "density_g_per_cm3": 11.01, "volume_Å3_per_atom": 11.1, "magnetic_order": "ferromagnetic", "kind_of_order_is_decided_in_this_method": true, "net_moment_μB_per_formula_unit": 11.22, "formation_energy_with_spin_orbit_eV_per_atom": 0.002, "band_gap_with_spin_orbit_eV": 0.0, "states_at_fermi_level_with_spin_orbit_per_eV_per_atom": 1.02, "dimensions_of_bonding": 3, "is_polar": false, "nearest_neighbours_Å": {"Co–Co": 2.39, "Ni–Ni": 2.46, "Co–Ir": 2.53}, "neighbours": {"Co": "5 Co (1 at 2.39 and 4 at 2.47 Å), 6 Ni (2 at 2.46 and 4 at 2.54 Å) and 1 Ir at 2.53 Å [cuboctahedron]", "Ni": "4 Ni (2 at 2.46 and 2 at 2.54 Å), 6 Co (2 at 2.46 and 4 at 2.54 Å) and 2 Ir at 2.54 Å [cuboctahedron]", "Ir": "4 Co at 2.53 Å and 8 Ni at 2.54 Å [cuboctahedron]"}, "shortest_distances_of_other_pairs_Å": {"Ir–Ir": 3.59}, "lowest_mixture_of_other_formulas": [{"formula": "CoNi", "space_group": "Pmma", "share_of_atoms": 0.556, "formation_energy_eV_per_atom": -0.024, "structure_is_from": "our own calculations"}, {"formula": "Co3Ni", "space_group": "P6_3/mmc", "share_of_atoms": 0.222, "formation_energy_eV_per_atom": -0.021, "structure_is_from": "the Materials Project"}, {"formula": "NiIr", "space_group": "I4_1/amd", "share_of_atoms": 0.222, "formation_energy_eV_per_atom": -0.021, "structure_is_from": "Alexandria"}], "energy_above_that_mixture_meV_per_atom": 26}, "run_times": {"relaxation_and_ground_state": ["The learned potential PET-OMat, first guess at the structure, which DFT may not use (9 atoms): 8 s on 4 vCPUs (Intel Xeon).", "r²SCAN single point, 8 runs (9 atoms): from 9 s (81 k-points, spin-polarised) to 35 s (1,029 k-points, spin-polarised) on 4 vCPUs (AMD EPYC), summing to 2.8 min.", "r²SCAN single point, 8 runs (spin-polarised): from 12 s (18 atoms, 324 k-points, light settings) to 30 s (36 atoms, 160 k-points, light settings) on 16 vCPUs (AMD EPYC), summing to 2.5 min.", "r²SCAN relaxation, 4 runs (spin-polarised): from 14 s (9 atoms, 375 k-points, 6 steps) to 88 s (36 atoms, 96 k-points, 12 steps) on 16 vCPUs (AMD EPYC), summing to 2.6 min.", "r²SCAN single point with band energies (9 atoms, 1,029 k-points, bands at 229 k-points, spin-polarised): 21 s on 16 vCPUs (AMD EPYC).", "r²SCAN single point with density of states (9 atoms, 192 k-points, 1,536-point k-mesh for the density of states, spin-polarised): 14 s on 16 vCPUs (AMD EPYC).", "r²SCAN+SOC single point with density of states (9 atoms, 192 k-points, 1,536-point k-mesh for the density of states): 27 s on 16 vCPUs (AMD EPYC).", "Together these used 1.8 vCPU-hours."]}}